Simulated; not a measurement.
{"formula": "LiNbO3", "space_group": "Pbcm", "property": "refractive index and optical absorption", "method": {"name": "r²SCAN by independent particles, moved to HSE06's gap, without excitons, local fields, phonons or spin–orbit coupling", "program": "dft", "known_error": "In our tests on 54 crystals with direct gaps over 1.2 eV, it missed the refractive index measured below the gap by 3% on average, while Abbe numbers were about a quarter too high, and absorption near the edge was often only half the measured."}, "notes": ["The onsets share the error of HSE06's gap. In our tests on 35 oxides of early transition metals to which it gave over 4 eV, HSE06's gap was always wider than the measured one, mostly an edge of absorption, by 1.0 eV on average.", "Coordinates of k are in the reciprocal axes of the conventional cell.", "The remaining notes are on the crystal's structure and ground state.", "In a wide-gap oxide of Ti, V, Nb, Ta, Mo or W, the gap in r²SCAN is typically 0 to 15% below the measured edge of absorption, by our tests."], "structure": {"cell": {"a": 5.206, "b": 5.458, "c": 14.953}, "sites": [["Li", "4c", 0.2395, 0.25, 0], ["Li", "4d", 0.2452, 0.2324, 0.25], ["Nb", "8e", 0.2582, 0.7464, 0.1252], ["O", "4c", 0.8685, 0.25, 0], ["O", "4d", 0.3676, 0.8177, 0.25], ["O", "8e", 0.0651, 0.0317, 0.6556], ["O", "8e", 0.4321, 0.0877, 0.0949]], "relaxed_in": "r²SCAN", "starting_structure": "a calculated one from the Materials Project"}, "values": {"refractive_index_at_long_wavelengths": 2.21, "electronic_permittivity": 4.88, "refractive_index_at_589_nm": 2.28, "refractive_index_at_589_nm_by_polarisation": {"along a": 2.29, "along b": 2.26, "along c": 2.31}, "birefringence_at_long_wavelengths": 0.038, "birefringence_at_589_nm": 0.047, "abbe_number": 22, "onset_of_direct_absorption_at_1_per_μm_eV": 4.48, "onset_above_band_gap_eV": 0.16, "onset_of_direct_absorption_at_10_per_μm_eV": 4.68, "direct_absorption_at_589_nm_per_μm": 0, "efficiency_of_an_ideal_solar_cell_0.5_μm_thick_by_direct_absorption_percent": 0.0}, "measured": ["Measured on LiNbO3 (R3c): electronic permittivity 4.5 (single crystal, at 1060 nm, square of refractive index at 1.06 um).", "Measured on LiNbO3 (R3c): refractive index 2.21 (at 1550 nm).", "Measured on LiNbO3 (R3c): refractive index 2.2 (at 1500 nm, in the basal plane).", "Measured on LiNbO3 (trigonal, distorted ilmenite type, R3c): refractive index 2.208 (single crystal, at 600 nm, along c).", "Measured on LiNbO3 (R3c): refractive index 2.2 (average index).", "Measured on LiNbO3 (R3c): refractive index 2.286 (at 632.8 nm, in the basal plane, 298 K).", "Measured on LiNbO3 (R3c): refractive index 2.21 (single crystal, at 632.8 nm, along c).", "Measured on LiNbO3 (trigonal, R3c): refractive index 2.286 (at 633 nm).", "Measured on LiNbO3 (R3c): refractive index 2.3 (single crystal, at 632.8 nm, in the basal plane).", "Measured on LiNbO3 (R3c): size of the birefringence 0.086 (single crystal, at 633 nm).", "Measured on LiNbO3 (R3c): size of the birefringence 0.09 (single crystal, at 589 nm)."], "ground_state": {"method": "r²SCAN", "program": "dft", "energy_above_hull_meV_per_atom": 29, "magnetic_order": "none"}, "notes_on_the_results": {"notes": ["Every transition is moved up by 1.00 eV, which makes the least direct gap 4.38 eV, as in HSE06. The band gap in HSE06 is 4.31 eV, and without phonons nothing is absorbed between the two.", "The transition across r²SCAN's least direct gap, at a point near k = (0.21, 0.2, 0), is weak: its Kane energy 2|p|²/m is 0.03 eV, as a mean over polarisations (0.02 along a, 0.06 along b and 0.00 along c). The first transition at that point whose mean Kane energy is 1 eV or more lies 0.51 eV higher.", "The polarisations' onsets lie close together: their spread, from where one reaches 1 per μm to where all do, is 0.01 eV.", "Up to 11 eV, the mean ε₂, smoothed by 0.1 eV, has peaks of 8.8 at 6.6 eV and 5.4 at 10.2 eV.", "The remaining notes are on the crystal's structure and ground state.", "The crystal lies 29 meV per atom above another structure of this formula, a measured one (COD 2101175) in space group R3c."]}, "run_times": {"this_property": ["HSE06 single point with band energies (40 atoms, 12 k-points, bands at 10 k-points): 33 s on 16 vCPUs (AMD EPYC).", "r²SCAN single point with independent-particle optics (40 atoms, 36 k-points, 277 bands, k·p interpolation between the k-points): 3.5 min on 4 vCPUs (Intel Xeon).", "r²SCAN single point with independent-particle optics (40 atoms, 36 k-points, 1 k-point for the optics, 98 empty bands): 75 s on 4 vCPUs (Intel Xeon).", "Together these used 28 vCPU-minutes."]}}